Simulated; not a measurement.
{"formula": "Sc3ZrSn2", "space_group": "Cmmm", "property": "relaxed structure and formation energy", "method": {"name": "r²SCAN", "program": "dft", "known_error": "On alloys and other crystals with few anions or none in our tests, it missed measured formation enthalpies by 0.05 eV per atom and volumes by 1.5% on average. Its competing phases and elements may have used any of our builds. Put on one zero, their energies agreed within 0.13 meV per atom in nine of ten, but about one magnetic run in fifty ended in another state."}, "notes": ["A learned potential took the relaxation's first steps, and DFT finished it. No distortion of lower symmetry was looked for, except any that an order of spins or orbitals brings, so the crystal may be unstable against one.", "The values with spin–orbit coupling rest on a further run, with no atom moved and the spins started along c. All the others leave it out.", "The hull is built from a list of measured and predicted phases of these elements, in the same method. Most of those were relaxed by a learned potential and then loosely by DFT, which in a few left the potential's cell as it was.", "In our tests the cohesive energies of 22 transition metals missed by 0.4 eV per atom on average, and a compound carries its elements' errors in proportion.", "The states at the Fermi level are averaged over about 0.1 eV.", "A label such as Sc1 counts that element's sites, in the structure's order.", "The formation energy is relative to hcp Sc (ferromagnetic in r²SCAN, unlike the real metal; the moments lower that metal by about 40 meV per Sc atom), ω-Zr (lower in r²SCAN than its usual form) and grey Sn.", "Our list of phases has no other structure of this formula, so none was compared.", "r²SCAN puts grey tin, the reference for Sn, about 0.1 eV per atom too far below white tin, the metal (against the real difference in Mehl et al., arXiv:2010.07168). So a metal's formation energy can be about 0.1 eV too high for each Sn atom, as our fit to measured intermetallics also finds, with a wide scatter. That changes its energy above the hull only where elemental Sn is a competing phase.", "r²SCAN can give a metal moments that are too large, or that the real one lacks, and can choose the wrong order."], "values": {"formation_energy_eV_per_atom": -0.561, "energy_above_hull_meV_per_atom": 97, "cohesive_energy_eV_per_atom": 4.61, "band_gap_eV": 0.0, "states_at_fermi_level_per_eV_per_atom": 0.57, "unenhanced_sommerfeld_coefficient_mJ_per_K2_per_mol_of_atoms": 1.33, "density_g_per_cm3": 5.6, "volume_Å3_per_atom": 22.89, "magnetic_order": "ferromagnetic", "kind_of_order_is_decided_in_this_method": true, "net_moment_μB_per_formula_unit": 2.19, "formation_energy_with_spin_orbit_eV_per_atom": -0.562, "band_gap_with_spin_orbit_eV": 0.0, "states_at_fermi_level_with_spin_orbit_per_eV_per_atom": 0.57, "dimensions_of_bonding": 3, "is_polar": false, "nearest_neighbours_Å": {"Sc–Sn": 3.01, "Sc–Zr": 3.05}, "neighbours": {"Sc1": "4 Sn at 3.01 Å, 4 Zr at 3.05 Å and 4 Sc at 3.45 Å [cuboctahedron]", "Sc2": "6 Sn (4 at 3.08 and 2 at 3.30 Å), 4 Sc (2 at 3.20 and 2 at 3.45 Å) and 2 Zr at 3.29 Å [distorted cuboctahedron]", "Zr": "8 Sc (4 at 3.05 and 4 at 3.29 Å) and 4 Sn at 3.19 Å [cuboctahedron]", "Sn": "8 Sc (2 at 3.01, 4 at 3.08 and 2 at 3.30 Å) and 2 Zr at 3.19 Å"}, "shortest_distances_of_other_pairs_Å": {"Sn–Sn": 3.75}, "lowest_mixture_of_other_formulas": [{"formula": "Sc5Sn3", "space_group": "P6_3/mcm", "share_of_atoms": 0.8, "formation_energy_eV_per_atom": -0.753, "structure_is_from": "the Materials Project"}, {"formula": "Zr", "share_of_atoms": 0.111}, {"formula": "Zr5Sn3", "space_group": "P6_3/mcm", "share_of_atoms": 0.089, "formation_energy_eV_per_atom": -0.633, "structure_is_from": "the Materials Project"}], "energy_above_that_mixture_meV_per_atom": 97}, "structure": {"cell": {"a": 4.566, "b": 14.828, "c": 4.057}, "sites": [["Sc", "2a", 0, 0, 0], ["Sc", "4i", 0, 0.3257, 0], ["Zr", "2c", 0.5, 0, 0.5], ["Sn", "4j", 0, 0.1498, 0.5]], "relaxed_in": "r²SCAN", "before_relaxation": {"source": "a calculated one from the Alexandria database", "space_group": "Cmmm", "cell": {"a": 4.562, "b": 14.79, "c": 4.064}, "sites": [["Sc", "2a", 0, 0, 0], ["Sc", "4i", 0, 0.3272, 0], ["Zr", "2c", 0.5, 0, 0.5], ["Sn", "4j", 0, 0.1511, 0.5]]}}, "run_times": {"relaxation_and_ground_state": ["The learned potential PET-MAD, first guess at the structure, which DFT may not use (6 atoms): 13 s on 4 vCPUs (AMD EPYC).", "r²SCAN single point, 8 runs (6 atoms): from 9 s (336 k-points, light settings) to 51 s (672 k-points, spin-polarised) on 4 vCPUs (Intel Xeon), summing to 3.2 min.", "r²SCAN single point, 9 runs (spin-polarised): from 11 s (12 atoms, 168 k-points, light settings) to 87 s (24 atoms, 120 k-points, light settings) on 16 vCPUs, summing to 3.9 min.", "r²SCAN relaxation, 2 runs (spin-polarised, 5 steps): 7 s (6 atoms, 280 k-points) and 78 s (12 atoms, 384 k-points) on 16 vCPUs.", "r²SCAN single point with band energies (6 atoms, 768 k-points, bands at 286 k-points, spin-polarised): 27 s on 16 vCPUs (Intel Xeon).", "r²SCAN single point with density of states (6 atoms, 189 k-points, 1,512-point k-mesh for the density of states, spin-polarised): 14 s on 16 vCPUs (Intel Xeon).", "r²SCAN+SOC single point with density of states (6 atoms, 189 k-points, 1,512-point k-mesh for the density of states): 43 s on 16 vCPUs (Intel Xeon).", "Together these used 2.0 vCPU-hours."]}}